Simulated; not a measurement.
{"formula": "MnNiAs2", "space_group": "Pmn2_1", "property": "orbital make-up of the electronic states", "method": {"name": "r²SCAN, with Löwdin's projections of the states", "program": "our DFT code", "known_error": "In our tests on 61 crystals, our DFT code and VASP agreed within 0.05 eV on a centre and 1 point on a share nine times in ten, but another choice of orbitals often changes a share by 10 to 60% of itself, and typically moves a centre by 0.1 eV, or by 0.3 for an early metal's d and 0.7 for a metal's p."}, "notes": ["Our DFT code projects the states on free atoms' orbitals, made orthogonal by Löwdin's method, and our own script averages over energy, so counts and shares are approximate.", "A shell's centre is the mean energy of the middle 80% of its filled states, over all its element's atoms, and its marks are the means around their 10% and 90% points. Its count includes its share of the bonds, so a formally empty shell has one too.", "Energies are from the Fermi level, and states are counted down to −12 eV, or −17 for As 4s and As 4p. A shell may have gaps between its marks, so its centre is a mean and needn't be a level. Weight in a distant band can pull a mark far out, and the centre too.", "Densities of states are of both spins, and are converged to about 5%, except beside narrow peaks and in dips. Those at the Fermi level are averaged over about 0.1 eV, so beside a steep edge they take in its tail.", "The rest of the states lies in shells that aren't named, such as most elements' outer s, or in no orbital, as between the atoms. Most metals' empty p shells aren't projected on, so their neighbours' counts and shares take in part of that weight.", "The remaining notes are on the crystal's structure and ground state.", "r²SCAN can give a metal moments that are too large, or that the real one lacks, and can choose the wrong order."], "caution": "The crystal's structure or ground state is in some doubt; see the notes after the results.", "structure": {"cell": {"a": 3.682, "b": 5.261, "c": 6.387}, "sites": [["Mn", "2a", 0, 0.2466, 0], ["Ni", "2a", 0, 0.7485, 0.022], ["As", "2a", 0, 0.0353, 0.3494], ["As", "2a", 0, 0.49, 0.6709]], "relaxed_in": "r²SCAN", "starting_structure": "a calculated one from the Open Quantum Materials Database"}, "values": {"filled_shells": {"Mn 3d": {"electrons_per_atom": 5.6, "centre_eV": -3.29, "lower_mark_eV": -5.1, "upper_mark_eV": -1.2}, "Ni 3d": {"electrons_per_atom": 8.8, "centre_eV": -2.3, "lower_mark_eV": -4.1, "upper_mark_eV": -1.0}, "As 4s": {"electrons_per_atom": 1.7, "centre_eV": -11.65, "lower_mark_eV": -13.1, "upper_mark_eV": -7.1}, "As 4p": {"electrons_per_atom": 3.8, "centre_eV": -4.01, "lower_mark_eV": -6.4, "upper_mark_eV": -1.2}}, "states_at_the_fermi_level_per_eV_per_atom": 0.44, "mean_states_per_eV_per_atom_in_ranges_from_the_fermi_level": {"−1.5 to 0 eV": 0.61, "−0.3 to 0 eV": 0.45, "0 to 0.3 eV": 0.47, "0 to 1.5 eV": 0.59}, "shares_at_the_fermi_level_percent": {"As 4p": 36, "Ni 3d": 30, "Mn 3d": 25, "As 4s": 5, "the rest": 5}, "states_at_the_fermi_level_per_eV_per_atom_of_its_element": {"Mn 3d": 0.43, "Ni 3d": 0.52, "As 4s": 0.044, "As 4p": 0.31}}, "ground_state": {"method": "r²SCAN", "program": "our DFT code", "energy_above_hull_meV_per_atom": 57, "magnetic_order": "antiferromagnetic"}, "notes_on_the_results": {"notes": ["Within 1.5 eV of the Fermi level the density of states, per eV and atom and averaged over about 0.1 eV, is highest (0.82) at −1.40 eV. Within 1.5 eV of the Fermi level it is lowest (0.43) at −0.05 eV.", "The remaining notes are on the crystal's structure and ground state.", "The crystal's relaxation moved far from the starting structure.", "A non-collinear magnetic order, of which none was calculated, is likely to be lower.", "In its magnetic order, a distortion shifts atoms by up to 0.01 Å, which is averaged out in the structure that is given."]}, "run_times": {"this_property": ["Our DFT code, r²SCAN single point with density of states (16 atoms, 250 k-points, 1,152-point k-mesh for the density of states, spin-polarised): 3.1 min on 16 vCPUs (AMD EPYC)."]}}